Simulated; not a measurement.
{"formula": "SrMg4Pd", "space_group": "Pmma", "property": "optical response and colour of a metal", "method": {"name": "r²SCAN", "program": "dft", "known_error": "In our tests on 21 metals, its reflectance near 633 nm missed the measured one by 4 percentage points in the median, but by 19 to 28 in copper, TiN and AuAl₂, and in an earlier test by 38 in VN."}, "notes": ["The spectrum is that of independent particles, without local fields or spin–orbit coupling. The free electrons' damping isn't calculated, but taken as 0.1 eV. The transitions between bands are smeared by 0.1 eV, and their lifetimes, which would smooth peaks and dips, are left out.", "A reflectance is a flat surface's at normal incidence, and the colour is that of its mirror reflection in daylight. They and ε are means over polarisations. The film is free-standing and has that mean ε, and the sunlight is AM1.5G. The sphere is far smaller than the wavelength, and a value for a range is a mean over photon energy. The dip is the lowest clear local minimum from 390 to 750 nm, and its place is only rough.", "The lowest plasmon is taken as the first energy at which ε₁ rises through zero with an ε₂ under 2, or under 5 if that zero is sharp. The strongest peak of energy loss can lie far higher. Over 8 eV ε₁ often grazes zero, so the plasmon can be many eV wide, and another zero could have counted. Its energy hasn't been tested against measurement."], "values": {"unscreened_plasma_energy_of_free_electrons_eV": 4.78, "least_unscreened_plasma_energy_over_polarisations_eV": 3.93, "polarisation_of_plasmon_and_onset": "along a", "lowest_plasmon_eV": 9.49, "interband_onset_eV": null, "reflectance_percent": {"450 nm": 71, "550 nm": 69, "633 nm": 66, "650 nm": 66}, "permittivity_at_633_nm": {"ε1": -10, "ε2": 12}, "dip_in_reflectance": {"wavelength_nm": 630, "reflectance_percent": 66}, "interband_ε2": {"0.5 eV": 99, "0.75 eV": 60, "1 eV": 29, "1.25 eV": 17, "1.5 eV": 11, "2 eV": 12, "3 eV": 4.2, "5 eV": 2.3}, "plasmonic_quality_−ε1/ε2_at_633_nm": 0.81, "colour_CIELAB": {"L*": 87, "a*": -2, "b*": -2, "C*": 3}, "sunlight_absorbed_by_an_opaque_piece_percent": 25, "daylight_through_a_10_nm_film_percent": 33, "width_of_hyperbolic_range_eV": 0.0, "absorption_of_a_small_sphere_in_water_um2_per_um3": {"400 to 700 nm": 27, "700 to 1350 nm": 4.1}, "mean_interband_ε2_from_800_to_2500_nm": 39}, "structure": {"cell": {"a": 8.824, "b": 4.324, "c": 7.85}, "sites": [["Sr", "2e", 0.25, 0, 0.4075], ["Mg", "2a", 0, 0, 0], ["Mg", "2f", 0.25, 0.5, 0.0388], ["Mg", "4j", 0.0674, 0.5, 0.7117], ["Pd", "2e", 0.25, 0, 0.8104]], "relaxed_in": "r²SCAN", "starting_structure": "a calculated one from the Open Quantum Materials Database"}, "ground_state": {"method": "r²SCAN", "program": "dft", "energy_above_hull_meV_per_atom": 3, "magnetic_order": "none"}, "notes_on_the_results": {"notes": ["The free electrons' plasma energy is 4.78 eV (5.3 along a, 5.0 along b and 3.9 along c). The plasmon is given for light polarised along a, where the crystal conducts best. With the transitions between bands, the lowest plasmon lies at 9.49 eV, where that polarisation's ε₁ rises through zero and ε₂, with the free electrons' part, is 0.59.", "For light polarised along a, the ε₂ of the transitions between bands is already over 1 at 0.3 eV, the lowest energy that is looked at, so no onset is given. A clear window, in which it stays under 1 just above the plasmon, is looked for only where the plasmon lies under 5 eV.", "At 633 nm, depending on the polarisation, it reflects 61% along a, 69% along b and 68% along c, a contrast of 8 points.", "Between 0.5 and 5 eV, a small sphere of it in water absorbs with its most prominent peak at 4.74 eV, where its cross-section for each volume is 174 μm² per μm³ and ε is −2.5 + 2.1i. The sphere's plasmon needs ε₁ near −3.5 and a small ε₂."]}, "run_times": {"this_property": ["r²SCAN single point with independent-particle optics (12 atoms, 216 k-points, 108-point k-mesh for the optics, 174 bands, k·p interpolation between the k-points): 2.8 min on 4 vCPUs (AMD EPYC)."]}}